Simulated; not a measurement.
{"formula": "Sc5Co2Rh", "space_group": "I4/mcm", "property": "relaxed structure and formation energy", "method": {"name": "r²SCAN", "program": "dft", "known_error": "On magnetic metals in our tests, it missed measured formation enthalpies by 0.08 eV per atom and volumes by 2% on average. Its competing phases and elements may have used any of our builds. Put on one zero, their energies agreed within 0.13 meV per atom in nine of ten, but about one magnetic run in fifty ended in another state."}, "notes": ["A learned potential took the relaxation's first steps, and DFT finished it. No distortion of lower symmetry was looked for, except any that an order of spins or orbitals brings, so the crystal may be unstable against one.", "The hull is built from a list of measured and predicted phases of these elements, in the same method. Most of those were relaxed by a learned potential and then loosely by DFT, which in a few left the potential's cell as it was.", "In our tests the cohesive energies of 22 transition metals missed by 0.4 eV per atom on average, and a compound carries its elements' errors in proportion.", "The states at the Fermi level are averaged over about 0.1 eV.", "A label such as Sc1 counts that element's sites, in the structure's order.", "The formation energy is relative to hcp Sc (ferromagnetic in r²SCAN, unlike the real metal; the moments lower that metal by about 40 meV per Sc atom), ferromagnetic fcc Co (lower in r²SCAN than its usual form) and fcc Rh.", "Our list of phases has no other structure of this formula, so none was compared.", "r²SCAN puts the magnetic metals Cr, Fe and Co too low in energy beside many of their compounds, so one that has been made can seem unstable, most of all where that element is among its competing phases. In our tests, the formation energies of CoSb, Co₂P, Zr₂Co, HfCo₂, FeGe, FeSi and Cr₃Si lay about 0.1 to 0.2 eV per atom above measured ones, but those of Pt's alloys with Cr or Fe (CrPt₃, FePt, FePt₃ and Fe₃Pt) lay about as far below.", "r²SCAN can give a metal moments that are too large, or that the real one lacks, and can choose the wrong order."], "caution": "Some of these results are doubtful; see the notes after them.", "values": {"formation_energy_eV_per_atom": -0.377, "energy_above_hull_meV_per_atom": 53, "cohesive_energy_eV_per_atom": 4.76, "band_gap_eV": 0.0, "states_at_fermi_level_per_eV_per_atom": 0.7, "unenhanced_sommerfeld_coefficient_mJ_per_K2_per_mol_of_atoms": 1.64, "density_g_per_cm3": 5.02, "volume_Å3_per_atom": 18.44, "magnetic_order": "antiferromagnetic", "kind_of_order_is_decided_in_this_method": false, "net_moment_μB_per_formula_unit": 0.0, "dimensions_of_bonding": 3, "is_polar": false, "nearest_neighbours_Å": {"Co–Co": 2.16, "Sc–Co": 2.64, "Sc–Rh": 2.83}, "neighbours": {"Sc1": "4 Co at 2.64 Å, 8 Sc at 3.11 Å and 2 Rh at 3.40 Å", "Sc2": "3 Co (1 at 2.74 and 2 at 2.77 Å), 2 Rh at 2.83 Å and 8 Sc at 3.11 to 3.43 Å", "Co": "1 Co at 2.16 Å and 8 Sc (2 at 2.64, 2 at 2.74 and 4 at 2.77 Å)", "Rh": "10 Sc (8 at 2.83 and 2 at 3.40 Å)"}, "lowest_mixture_of_other_formulas": [{"formula": "ScCo", "space_group": "Pm-3m", "share_of_atoms": 0.5, "formation_energy_eV_per_atom": -0.295, "structure_is_from": "the Materials Project"}, {"formula": "Sc11Rh4", "space_group": "Fm-3m", "share_of_atoms": 0.397, "formation_energy_eV_per_atom": -0.601, "structure_is_by_analogy": true}, {"formula": "Sc57Rh13", "space_group": "Pm-3", "share_of_atoms": 0.103, "formation_energy_eV_per_atom": -0.427, "structure_is_from": "the Materials Project"}], "energy_above_that_mixture_meV_per_atom": 53}, "structure": {"cell": {"a": 6.583, "c": 13.619}, "sites": [["Sc", "4c", 0, 0, 0], ["Sc", "16l", 0.1775, 0.6775, 0.1432], ["Co", "8h", 0.3841, 0.8841, 0], ["Rh", "4a", 0, 0, 0.25]], "relaxed_in": "r²SCAN", "before_relaxation": {"source": "a calculated one from the Alexandria database", "space_group": "I4/mcm", "cell": {"a": 6.672, "c": 13.286}, "sites": [["Sc", "4c", 0, 0, 0], ["Sc", "16l", 0.1769, 0.6769, 0.1415], ["Co", "8h", 0.3806, 0.8806, 0], ["Rh", "4a", 0, 0, 0.25]]}}, "notes_on_the_results": {"notes": ["The relaxed crystal is itself among the listed phases, one from Alexandria.", "The magnetic order is undecided, since the lowest states are too close to rank with confidence."]}, "run_times": {"relaxation_and_ground_state": ["The learned potential PET-OMat, first guess at the structure, which DFT may not use (16 atoms): 12 s on 4 vCPUs (AMD EPYC).", "r²SCAN single point, 4 runs (16 atoms): from 14 s (147 k-points, light settings) to 31 s (147 k-points, spin-polarised, light settings) on 4 vCPUs (AMD EPYC), summing to 99 s.", "r²SCAN single point, 6 runs (spin-polarised): from 25 s (16 atoms, 147 k-points, light settings) to 83 s (32 atoms, 196 k-points) on 16 vCPUs (AMD EPYC), summing to 4.1 min.", "r²SCAN relaxation (16 atoms, 147 k-points, spin-polarised, 7 steps): 47 s on 16 vCPUs (AMD EPYC).", "r²SCAN single point, 5 runs (spin-polarised, light settings): from 77 s (16 atoms, 147 k-points) to 4.8 min (32 atoms, 72 k-points) on 16 vCPUs (AMD EPYC), summing to 14 min.", "r²SCAN single point with band energies (32 atoms, 196 k-points, bands at 63 k-points, spin-polarised): 2.4 min on 16 vCPUs (AMD EPYC).", "Together these used 5.8 vCPU-hours."]}}